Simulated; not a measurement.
{"formula": "Fe13Pt3", "space_group": "Amm2", "property": "orbital make-up of the electronic states", "method": {"name": "r²SCAN, with Löwdin's projections of the states", "program": "our DFT code", "known_error": "In our tests on 61 crystals, our DFT code and VASP agreed within 0.05 eV on a centre and 1 point on a share nine times in ten, but another choice of orbitals often changes a share by 10 to 60% of itself, and typically moves a centre by 0.1 eV, or by 0.3 for an early metal's d and 0.7 for a metal's p."}, "notes": ["Our DFT code projects the states on free atoms' orbitals, made orthogonal by Löwdin's method, and our own script averages over energy, so counts and shares are approximate.", "A shell's centre is the mean energy of the middle 80% of its filled states, over all its element's atoms, and its marks are the means around their 10% and 90% points. Its count includes its share of the bonds, so a formally empty shell has one too.", "Energies are from the Fermi level, and states are counted down to −12 eV. A shell may have gaps between its marks, so its centre is a mean and needn't be a level. Weight in a distant band can pull a mark far out, and the centre too.", "Densities of states are of both spins, and are converged to about 5%, except beside narrow peaks and in dips. Those at the Fermi level are averaged over about 0.1 eV, so beside a steep edge they take in its tail.", "The rest of the states lies in shells that aren't named, such as most elements' outer s, or in no orbital, as between the atoms. Most metals' empty p shells aren't projected on, so their neighbours' counts and shares take in part of that weight.", "These states are calculated without spin–orbit coupling, which would split Pt 5d.", "The remaining notes are on the crystal's structure and ground state.", "r²SCAN puts the magnetic metals Cr, Fe and Co too low in energy beside many of their compounds, so one that has been made can seem unstable, most of all where that element is among its competing phases.", "r²SCAN can give a metal moments that are too large, or that the real one lacks, and can choose the wrong order."], "values": {"filled_shells": {"Fe 3d": {"electrons_per_atom": 6.7, "centre_eV": -2.78, "lower_mark_eV": -5.0, "upper_mark_eV": -1.0}, "Pt 5d": {"electrons_per_atom": 9.0, "centre_eV": -4.27, "lower_mark_eV": -6.2, "upper_mark_eV": -1.7}}, "states_at_the_fermi_level_per_eV_per_atom": 0.53, "mean_states_per_eV_per_atom_in_ranges_from_the_fermi_level": {"−1.5 to 0 eV": 0.96, "−0.3 to 0 eV": 0.44, "0 to 0.3 eV": 0.64, "0 to 1.5 eV": 0.66}, "shares_at_the_fermi_level_percent": {"Fe 3d": 71, "Pt 5d": 11, "the rest": 19}, "states_at_the_fermi_level_per_eV_per_atom_of_its_element": {"Fe 3d": 0.46, "Pt 5d": 0.3}}, "structure": {"cell": {"a": 5.805, "b": 8.323, "c": 8.376}, "sites": [["Fe", "2a", 0, 0, -0.0015], ["Fe", "2a", 0, 0, 0.4836], ["Fe", "2b", 0.5, 0, 0], ["Fe", "4c", 0.2446, 0, 0.2344], ["Fe", "4d", 0, 0.2391, 0.2406], ["Fe", "4e", 0.5, 0.2449, 0.2391], ["Fe", "8f", 0.2458, 0.2471, 0.9918], ["Pt", "2b", 0.5, 0, 0.4745], ["Pt", "4c", 0.2446, 0, 0.7477]], "relaxed_in": "r²SCAN", "starting_structure": "a calculated one from the Alexandria database"}, "ground_state": {"method": "r²SCAN", "program": "our DFT code", "energy_above_hull_meV_per_atom": 33, "magnetic_order": "ferromagnetic"}, "notes_on_the_results": {"notes": ["Within 1.5 eV of the Fermi level the density of states, per eV and atom and averaged over about 0.1 eV, is highest (1.66) at the lower end of that range. Within 1.5 eV of the Fermi level it is lowest (0.43) at −0.25 eV."]}, "run_times": {"this_property": ["Our DFT code, r²SCAN single point with density of states (16 atoms, 6×6×6 k-mesh, 1,452-point k-mesh for the density of states, spin-polarised): 3.5 min on 16 vCPUs (AMD EPYC)."]}}